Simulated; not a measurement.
{"formula": "Rh2TaSn", "space_group": "I4/mmm", "property": "plasma frequency and Fermi velocity", "method": {"name": "r²SCAN", "program": "The DFT code and BoltzTraP2 26.3.1", "known_error": "In our tests on 28 metals, its plasma frequencies missed the measured ones by 13% in the median and were mostly too high, most of all in the magnets Fe and FeSn, at 1.7 and 2.6 times the measured."}, "notes": ["BoltzTraP2 interpolated the bands from 301 irreducible k-points. The sums over the Fermi surface are at 300 K, without spin–orbit coupling. The plasma frequency is Drude's, unscreened. All electrons are taken to have one mean free path λ, which isn't calculated. Correlations that make electrons heavier are left out.", "These are the figures of the magnetic order that is given, and can change much with that order."], "caution": "The crystal's structure or ground state is in some doubt; see the notes after the results.", "values": {"plasma_frequency_eV": 3.64, "rms_fermi_velocity_1e5_m_per_s": 3.53, "resistivity_times_mean_free_path_1e-16_ohm_m2": 14.8, "lowest_plasma_frequency_eV": 3.61, "highest_plasma_frequency_eV": 3.66, "resistivity_times_mean_free_path_along_best_axis_1e-16_ohm_m2": 14.0, "resistivity_times_mean_free_path_along_worst_axis_1e-16_ohm_m2": 16.9, "spin_polarisation_of_current_percent": 20}, "structure": {"cell": {"a": 4.117, "c": 7.584}, "sites": [["Rh", "4d", 0, 0.5, 0.25], ["Ta", "2a", 0, 0, 0], ["Sn", "2b", 0, 0, 0.5]], "relaxed_in": "r²SCAN", "starting_structure": "a calculated one from the Alexandria database"}, "ground_state": {"method": "r²SCAN", "program": "dft", "energy_above_hull_meV_per_atom": 80, "magnetic_order": "ferromagnetic", "kind_of_order_is_decided_in_this_method": false}, "notes_on_the_results": {"notes": ["The plasma frequency is 3.66 eV in the ab plane and 3.61 along c, with a root mean square of 3.64.", "The resistivity times λ is 14.0 × 10⁻¹⁶ Ω m² in the ab plane and 16.9 along c, with a harmonic mean of 14.8.", "The mean plasma frequency is 2.82 eV for the majority spin and 2.31 eV for the minority spin, which add in squares. In these sums the two spins have 0.25 and 0.41 states per eV and atom, with root-mean-square velocities of 4.43 and 2.84 × 10⁵ m/s. With one relaxation time, the current's spin polarisation is 20%, in favour of the majority spin.", "The remaining notes are on the crystal's structure and ground state.", "The magnetic order is undecided, since the lowest states are too close to rank with confidence. DFT often gives a metal weak moments that the real one lacks, so this one's may not be real."]}, "run_times": {"this_property": ["r²SCAN single point with band energies, 3 runs (4 atoms, 3,456 k-points, spin-polarised): from 12 s (bands at 114 k-points) to 23 s (bands at 320 k-points) on 16 vCPUs, summing to 49 s.", "BoltzTraP2, band interpolation and Boltzmann transport, 2 runs (4 atoms, 9 bands): 10 s (114 irreducible k-points) and 11 s (301 irreducible k-points) on 4 vCPUs (Intel Xeon).", "Together these used 14 vCPU-minutes."]}}